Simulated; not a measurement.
{"formula": "Tl3InF6", "space_group": "Fm-3m", "property": "spin–orbit splittings at the band edges", "method": {"name": "r²SCAN with spin–orbit coupling", "program": "dft", "known_error": "In our tests on 11 semiconductors with no atom heavier than tellurium, r²SCAN's split-off energies were typically 5% under the measured ones (in Carrier and Wei, arXiv:cond-mat/0403409), while its gaps are usually too narrow, and its spin splittings have had only one test against measurement (Sakano et al., arXiv:1205.3005)."}, "notes": ["The bands, and so the gap, were made self-consistent with spin–orbit coupling, with no atom moved.", "The crystal has an inversion, which with time reversal keeps every level twofold, so no band's spins are split.", "Coordinates of k are in the reciprocal axes of the conventional cell.", "The remaining notes are on the crystal's structure and ground state.", "Without spin–orbit coupling, the gap in r²SCAN of a halide of Tl or Pb is typically about 10% too narrow.", "With spin–orbit coupling a gap in r²SCAN is usually too narrow, so it needn't be nearer the real one than the gap without."], "structure": {"cell": {"a": 9.303}, "sites": [["Tl", "4a", 0, 0, 0], ["Tl", "8c", 0.25, 0.25, 0.25], ["In", "4b", 0.5, 0.5, 0.5], ["F", "24e", 0.2776, 0, 0]], "relaxed_in": "r²SCAN", "starting_structure": "a calculated one from the Materials Cloud three-dimensional crystals database, as copied in the data set Massive Atomic Diversity"}, "values": {"r²SCAN_gap_without_the_coupling_eV": 2.99, "r²SCAN_gap_with_the_coupling_eV": 2.74, "valence_top_at": "near k = (1, 0.01, 0.01)", "conduction_bottom_at": "W", "valence_spin_splitting_meV": 0, "valence_spin_splitting_coefficient_α_eV_Å": 0, "conduction_spin_splitting_meV": 0, "conduction_spin_splitting_coefficient_α_eV_Å": 0}, "ground_state": {"method": "r²SCAN", "program": "dft", "energy_above_hull_meV_per_atom": 54, "magnetic_order": "none"}, "notes_on_the_results": {"notes": ["Without the coupling, neither edge is a threefold level that lies clear of the other bands, so no split-off energy is given.", "The remaining notes are on the crystal's structure and ground state.", "Another structure of this formula, one from Alexandria in space group P2_1/c, lies 54 meV per atom below the crystal."]}, "run_times": {"this_property": ["r²SCAN+SOC single point with band energies (10 atoms, 4×4×4 k-mesh, with a search for the band edges over many further k-points): 7 s on 16 vCPUs (AMD EPYC)."]}}